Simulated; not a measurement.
{"formula": "Ba2BiCmO6", "space_group": "P2_1/c", "property": "relaxed structure and formation energy", "method": {"name": "r²SCAN", "program": "dft", "known_error": "On compounds of Pa to Cm in our tests, with or without rVV10, it missed over 50 measured formation enthalpies by 0.07 to 0.08 eV per atom and 147 volumes by 2.2% on average."}, "notes": ["DFT took every step of the relaxation. No distortion of lower symmetry was looked for, except any that an order of spins or orbitals brings, so the crystal may be unstable against one.", "The values with spin–orbit coupling rest on a further run, with no atom moved and the spins started along c. All the others leave it out. With Pa to Cm we haven't tested the coupling's effect on the formation energy against measurement, and it can differ much between functionals and between programs.", "The hull is built from a list of measured and predicted phases of these elements, in the same method. Most of those were relaxed by a learned potential and then loosely by DFT, which in a few left the potential's cell as it was.", "In our tests the cohesive energies of Th to Cm missed by up to 1 eV per atom.", "Without spin–orbit coupling, which lowers free atoms of Tl, Pb, Bi and Po, the cohesive energy is too high.", "The density takes Cm's mass number as 247.", "A label such as O1 counts that element's sites, in the structure's order.", "Nearly all the compounds of Cm from which the hull is built are copies of like elements' compounds, so a missing competing phase is likelier than usual.", "Curium has no stable isotope, so this crystal is radioactive.", "Its gap is called direct or indirect in the zone of the magnetic cell, which is twice as large as the crystal's primitive cell and folds its bands.", "Its band edges weren't searched for again with spin–orbit coupling, so its gap with that may be too wide. Its two gaps alone don't show whether spin–orbit coupling has inverted the bands.", "With spin–orbit coupling a gap in r²SCAN is usually too narrow, unless the bands are inverted, so it needn't be nearer the real one than the gap without.", "r²SCAN can choose the wrong magnetic order, or give one to a crystal that really has none."], "structure": {"cell": {"a": 6.189, "b": 6.148, "c": 10.637, "beta": 125.28}, "sites": [["Ba", "4e", 0.2435, 0.0096, 0.7488], ["Bi", "2a", 0, 0, 0], ["Cm", "2d", 0.5, 0, 0.5], ["O", "4e", 0.1895, 0.2453, 0.464], ["O", "4e", 0.2155, 0.7285, 0.4641], ["O", "4e", 0.3058, 0.006, 0.2392]], "relaxed_in": "r²SCAN", "before_relaxation": {"source": "a guess, made by putting other elements into another crystal's structure, with its cell estimated from like compounds, by learned potentials and a fit to DFT's volumes", "space_group": "P2_1/c", "cell": {"a": 6.135, "b": 6.128, "c": 10.6, "beta": 125.33}, "sites": [["Ba", "4e", 0.2447, 0.0188, 0.7496], ["Bi", "2a", 0, 0, 0], ["Cm", "2d", 0.5, 0, 0.5], ["O", "4e", 0.188, 0.225, 0.4623], ["O", "4e", 0.2363, 0.726, 0.4618], ["O", "4e", 0.3198, 0.0139, 0.2502]]}}, "values": {"formation_energy_eV_per_atom": -2.57, "energy_above_hull_meV_per_atom": 0, "cohesive_energy_eV_per_atom": 5.29, "band_gap_eV": 1.08, "gap_is_direct": false, "least_direct_gap_eV": 1.37, "density_g_per_cm3": 8.31, "volume_Å3_per_atom": 16.52, "magnetic_order": "antiferromagnetic", "kind_of_order_is_decided_in_this_method": true, "net_moment_μB_per_formula_unit": 0.0, "formation_energy_with_spin_orbit_eV_per_atom": -2.522, "band_gap_with_spin_orbit_eV": 0.81, "dimensions_of_bonding": 3, "is_polar": false, "nearest_neighbours_Å": {"Bi–O": 2.12, "Cm–O": 2.29, "Ba–O": 2.72}, "neighbours": {"Ba": "12 O at 2.72 to 3.48 Å [distorted BaO₁₂ cuboctahedron]", "Bi": "6 O at 2.12 Å [BiO₆ octahedron]", "Cm": "6 O (4 at 2.29 and 2 at 2.30 Å) [CmO₆ octahedron]", "O1": "1 Bi at 2.12 Å, 1 Cm at 2.29 Å and 4 Ba at 2.78 to 3.45 Å", "O2": "1 Bi at 2.12 Å, 1 Cm at 2.29 Å and 4 Ba (2 at 2.81 to 2.89 and 2 at 3.25 to 3.40 Å)", "O3": "1 Bi at 2.12 Å, 1 Cm at 2.30 Å and 3 Ba (1 at 2.72, 1 at 3.01 and 1 at 3.20 Å)"}, "shortest_distances_of_other_pairs_Å": {"Ba–Bi": 3.71, "Ba–Cm": 3.72}, "lowest_mixture_of_other_formulas": [{"formula": "Ba10Bi9CmO30", "space_group": "P-1", "share_of_atoms": 0.556, "formation_energy_eV_per_atom": -2.112, "structure_is_by_analogy": true}, {"formula": "BaCmO3", "space_group": "Pnma", "share_of_atoms": 0.444, "formation_energy_eV_per_atom": -3.057, "structure_is_by_analogy": true}], "energy_above_that_mixture_meV_per_atom": -38}, "notes_on_the_results": {"notes": ["Through its 12 O, Ba shares faces with 6 Ba, 4 Bi and 4 Cm, and corners with 12 Ba. Through its 6 O, Bi shares faces with 8 Ba, and corners with 6 Cm. Through its 6 O, Cm shares faces with 8 Ba, and corners with 6 Bi.", "The formation energy is relative to bcc Ba, rhombohedral Bi, antiferromagnetic distorted double hcp Cm and O₂ molecules.", "Another structure of this formula, one built by analogy with a form of Ba₂TbBiO₆, in space group C2/m, is level with the crystal, and has nearly the same volume.", "The relaxed crystal is itself among the listed phases, one built by analogy with a form of Ba₂CeBiO₆.", "At its size, the gap in r²SCAN is typically 20 to 40% too narrow, by our tests, and can be under half the real one."]}, "run_times": {"relaxation_and_ground_state": ["r²SCAN single point (20 atoms, 36 k-points, spin-polarised): 28 s on 4 vCPUs (AMD EPYC).", "r²SCAN single point, 12 runs (spin-polarised): from 23 s (20 atoms, 60 k-points, light settings) to 98 s (20 atoms, 144 k-points) on 16 vCPUs (Intel Xeon), summing to 8.2 min.", "r²SCAN relaxation, 5 runs (spin-polarised): from 1.7 min (20 atoms, 108 k-points, 2 steps) to 5.4 min (40 atoms, 16 k-points, 13 steps) on 16 vCPUs (Intel Xeon), summing to 15 min.", "r²SCAN single point with band energies, 3 runs (40 atoms, spin-polarised): from 42 s (12 k-points, bands at 14 k-points) to 4.6 min (54 k-points, bands at 100 k-points) on 16 vCPUs, summing to 8.6 min.", "r²SCAN+SOC single point with band energies (40 atoms, 12 k-points, bands at 14 k-points): 15 min on 16 vCPUs (Intel Xeon).", "Together these used 12 vCPU-hours."]}}